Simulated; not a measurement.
{"formula": "La2W2O9", "space_group": "P-1", "property": "dielectric response", "method": {"name": "r²SCAN perturbation theory, at 0 K", "program": "dft", "known_error": "In our tests against measurements, in r²SCAN, electronic permittivities under 5, in transition metals' compounds, were typically 10% off (4 crystals), and static ones from 20 to 40 were 16% off (20, mostly measured at room temperature)."}, "notes": ["The indices and the reflectance, at normal incidence, hold well below the gap and above the vibrations, and the polarisability is by Clausius and Mossotti's relation. A single permittivity is a mean over directions, and the single index and the reflectance follow from the mean electronic permittivity. The principal indices are listed lowest first, and the birefringence is their spread.", "Tensors have x along a and y in the plane of a and b, and a Born tensor is that of the atom at its site's listed position, with a row for each direction of the field. An element's sites are numbered in the structure's order.", "The listed frequencies are harmonic, at Γ and transverse, with each degenerate set given once. Stability away from Γ wasn't calculated.", "The values leave out spin–orbit coupling.", "The remaining notes are on the crystal's structure and ground state.", "In a wide-gap oxide of Ti, V, Nb, Ta, Mo or W, the gap in r²SCAN is typically 0 to 15% below the measured edge of absorption, by our tests."], "structure": {"cell": {"a": 7.048, "b": 7.291, "c": 7.305, "alpha": 70.41, "beta": 83.42, "gamma": 84.98}, "sites": [["La", "2i", 0.124, 0.4123, 0.2708], ["La", "2i", 0.3427, 0.8486, 0.7419], ["W", "2i", 0.222, 0.9384, 0.2711], ["W", "2i", 0.3435, 0.3543, 0.7972], ["O", "2i", 0.0091, 0.0956, 0.2287], ["O", "2i", 0.1582, 0.7458, 0.4908], ["O", "2i", 0.1545, 0.3539, 0.6502], ["O", "2i", 0.1818, 0.5282, 0.9039], ["O", "2i", 0.2275, 0.818, 0.0887], ["O", "2i", 0.3127, 0.0899, 0.4167], ["O", "2i", 0.3565, 0.1971, 0.0545], ["O", "2i", 0.4787, 0.4649, 0.2919], ["O", "2i", 0.4873, 0.1543, 0.7233]], "relaxed_in": "r²SCAN", "starting_structure": "a measured one from the Crystallography Open Database"}, "values": {"static_permittivity": 24.4, "electronic_permittivity": 4.54, "ionic_permittivity": 19.9, "refractive_index": 2.13, "principal_refractive_indices": [2.046, 2.125, 2.219], "birefringence": 0.174, "reflectance_below_the_gap": 0.131, "electronic_polarisability_Å3_per_formula_unit": 22.7, "static_permittivity_tensor": [[19.7, -9.9, -0.4], [-9.9, 33.3, 1.7], [-0.4, 1.7, 20.1]], "electronic_permittivity_tensor": [[4.38, -0.31, 0.03], [-0.31, 4.73, 0.09], [0.03, 0.09, 4.51]], "born_charges_e": [{"site": "La1", "mean": 4.67, "tensor": [[4.93, -0.47, 0.08], [0.07, 4.63, -0.14], [-0.47, -0.05, 4.46]]}, {"site": "La2", "mean": 4.56, "tensor": [[4.48, 0.3, 0], [0.21, 4.35, 0.15], [0.55, 0.03, 4.85]]}, {"site": "W1", "mean": 6.16, "tensor": [[5.59, -0.5, 0.32], [-1.19, 6.58, 0.34], [-0.43, 0.23, 6.32]]}, {"site": "W2", "mean": 5.99, "tensor": [[5.33, -1.74, -0.29], [-1.59, 7.13, 0.33], [0.3, 0.46, 5.49]]}, {"site": "O1", "mean": -2.3, "tensor": [[-3.34, 1.35, -0.26], [1.19, -2.51, 0.21], [-0.07, 0.07, -1.03]]}, {"site": "O2", "mean": -2.19, "tensor": [[-1.56, -0.38, 0.62], [-0.31, -1.58, 0.85], [0.53, 0.99, -3.44]]}, {"site": "O3", "mean": -2.19, "tensor": [[-2.9, 0.12, -1.13], [0.18, -1.47, -0.5], [-1.3, -0.41, -2.19]]}, {"site": "O4", "mean": -2.68, "tensor": [[-2.36, 0.91, 0.35], [0.88, -3.18, -0.39], [0.19, -0.28, -2.49]]}, {"site": "O5", "mean": -2.23, "tensor": [[-1.14, -0.21, -0.12], [-0.03, -2.63, -1.39], [0.15, -1.44, -2.92]]}, {"site": "O6", "mean": -2.6, "tensor": [[-2.16, -0.32, -0.36], [-0.32, -2.79, -0.36], [-0.48, -0.33, -2.86]]}, {"site": "O7", "mean": -2.34, "tensor": [[-1.28, 0.24, -0.1], [0.26, -1.82, 1.03], [0.09, 1.02, -3.92]]}, {"site": "O8", "mean": -2.05, "tensor": [[-2.58, -0.8, 0.55], [-0.93, -2.62, 0.37], [0.6, 0.36, -0.96]]}, {"site": "O9", "mean": -2.8, "tensor": [[-3.01, 1.49, 0.34], [1.58, -4.08, -0.5], [0.34, -0.66, -1.31]]}], "infrared_active_frequencies_cm-1": [79, 88, 112, 121, 123, 138, 144, 158, 171, 183, 201, 208, 229, 250, 267, 270, 284, 311, 329, 339, 351, 379, 383, 402, 421, 478, 486, 557, 573, 670, 731, 759, 769, 829, 884, 906], "permittivity_that_each_adds": [2.3, 1.85, 0.62, 2.05, 2.26, 1.67, 0.88, 0.5, 0.46, 0.54, 0.46, 0.18, 0.49, 0.04, 0.36, 0.13, 1.21, 0.28, 0.6, 0.34, 0.13, 0.32, 0.23, 0.26, 0.14, 0.02, 0.04, 0.45, 0.22, 0.14, 0.21, 0.22, 0.16, 0.08, 0.0, 0.02], "other_optical_frequencies_cm-1": [64, 72, 82, 92, 94, 103, 113, 115, 125, 152, 153, 162, 179, 192, 196, 207, 230, 278, 286, 297, 328, 335, 360, 362, 386, 397, 412, 428, 475, 481, 577, 614, 646, 729, 738, 759, 797, 885, 915], "highest_polar_longitudinal_frequency_cm-1": 921}, "ground_state": {"method": "r²SCAN", "program": "dft", "energy_above_hull_meV_per_atom": 0, "magnetic_order": "none"}, "notes_on_the_results": {"notes": ["Of the 19.9 that the ions add to the mean permittivity, 2.30 comes from the vibration at 79 cm⁻¹ (kinetic energy 80% La and 13% W), 2.26 from that at 123 cm⁻¹ (47% La, 31% W and 22% O) and 2.05 from that at 121 cm⁻¹ (45% La, 33% W and 22% O). The polar vibrations' mean frequency, weighted by what each adds and taken over inverse squares, is 129 cm⁻¹.", "The lowest optical vibration's kinetic energy is 55% La, 35% W and 10% O, and the highest one's 98% O.", "The structure's symmetry forbids piezoelectricity."]}, "run_times": {"this_property": ["r²SCAN DFPT Γ-point phonons, permittivity and Born charges with their ground state (26 atoms, 36 k-points, 4×4×4 k-mesh for the field's response in a reduced basis): 16 min on 16 vCPUs (AMD EPYC)."]}}